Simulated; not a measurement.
{"formula": "BaPd2As2", "space_group": "I4/mmm", "property": "electric field gradients and quadrupole couplings", "method": {"name": "r²SCAN", "program": "dft", "known_error": "In our tests on 74 crystals, 83 quadrupole couplings of various elements lay typically 10% from the measured ones, and within 25% four times in five, though small ones can be far off."}, "notes": ["The gradients are for atoms at rest. Vzz is the tensor's principal value of largest size. A coupling is the size of eQVzz/h, for the isotope's tabulated quadrupole moment Q (Stone, IAEA, INDC(NDS)-0833, 2021). A site's number counts its element's sites in the structure's order."], "caution": "Some of these results are doubtful; see the notes after them.", "structure": {"cell": {"a": 4.527, "c": 20.709}, "sites": [["Ba", "4e", 0, 0, 0.1239], ["Pd", "4c", 0, 0.5, 0], ["Pd", "4e", 0, 0, 0.3053], ["As", "4d", 0, 0.5, 0.25], ["As", "4e", 0, 0, 0.4334]], "relaxed_in": "r²SCAN", "starting_structure": "a calculated one from the Materials Project"}, "values": {"sites": {"Ba": {"Vzz_1e21_V_per_m2": -0.66, "asymmetry": 0.0, "isotope": "137Ba", "quadrupole_coupling_size_MHz": 3.78, "highest_NQR_line_MHz": 1.89}, "Pd1": {"Vzz_1e21_V_per_m2": null}, "Pd2": {"Vzz_1e21_V_per_m2": null}, "As1": {"Vzz_1e21_V_per_m2": -14.6, "asymmetry": 0.0, "Vzz_axis": "along c", "isotope": "75As", "quadrupole_coupling_size_MHz": 110, "highest_NQR_line_MHz": 55.0}, "As2": {"Vzz_1e21_V_per_m2": 11.0, "asymmetry": 0.0, "Vzz_axis": "along c (along its bonds to As and Pd)", "isotope": "75As", "quadrupole_coupling_size_MHz": 82.5, "highest_NQR_line_MHz": 41.3}}}, "ground_state": {"method": "r²SCAN", "program": "dft", "energy_above_hull_meV_per_atom": 0, "magnetic_order": "none"}, "notes_on_the_results": {"notes": ["In 10²¹ V/m², Vzz comes out as +4.99 (asymmetry 0.16) at Pd1 and −0.77 (asymmetry 0.00) at Pd2. That isn't given as a value, since it's what is left of large parts that cancel, on which our codes have disagreed.", "By Löwdin's projections, As1's p orbital along the axis of Vzz holds 1.31 electrons, and the two across it 1.09 each on average; As2's p orbital along the axis of Vzz holds 1.10 electrons, and the two across it 1.27 each on average. These counts move charge from anions to cations, so they compare only between sites with like neighbours, and to about 0.03 electron. In our tests such counts followed large changes of a gradient, but not always those of about 10%.", "At Ba, a coarser mesh of k-points may change the gradient by up to a quarter, or by 0.04 × 10²¹ V/m² where it is small."]}, "run_times": {"this_property": ["r²SCAN single point with electric field gradients, 2 runs (10 atoms): 10 s (1,125 k-points) and 17 s (1,944 k-points) on 16 vCPUs (AMD EPYC).", "r²SCAN single point (10 atoms, 512 k-points): 37 s on 4 vCPUs (AMD EPYC).", "Together these used 9.7 vCPU-minutes."]}}